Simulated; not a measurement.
{"step": "CH3N(C)CH2CNC* → CH3N(C)CHCNC* + H*", "face": "Co(0001)", "about": "Part of a network of reactions for the thermal atomic layer deposition of Co on itself. The slab was cut from the crystal at rev-vdW-DF2's lattice (a = 2.478, c = 4.003 Å), and is 6.0 Å thick, with its lowest 50% of atoms held. It's a magnet in rev-vdW-DF2, with up to 1.7 μB on an atom, and the learned potentials that proposed its structures take no spin. In rev-vdW-DF2's tests of this slab with Cl, CO and an adatom, a finer k-mesh than the energies' moved an energy of adsorption by up to 0.02 eV (1.2%), a wider cell (where the site was the same) by 0.01 eV (0.7%), and more held layers by 0.02 eV (0.9%), where the percentages are of those energies' mean size. r²SCAN+rVV10 makes the clean slab a stronger magnet than rev-vdW-DF2 does (1.80 μB an atom against 1.67), and can stand apart on it: counted from CH₄ and H₂, it puts a C atom 0.67 eV higher, against at most 0.13 on the pure metals without spin.", "method": "Plane-wave PAW DFT in our DFT code. rev-vdW-DF2 made the structures and vibrations, from starts that learned potentials proposed, and r²SCAN+rVV10, optB88-vdW and RPBE are single points on those structures. optB88-vdW is close kin to rev-vdW-DF2, so their agreement shows little, and RPBE has no dispersion, so it binds large fragments too weakly. A star marks what is adsorbed. Each fragment is alone in its cell on a clean face, where a film that grows is crowded and rough. Energies are electronic, with no zero-point energy unless they say so. The slab is Co64, with its lowest 32 atoms held, in a cell of 0.85 nm² by 22.5 Å, with a dipole correction. Its k-mesh is 2×2 shifted for structures and 3×3 shifted for energies, which are extrapolated from a Gaussian smearing of 0.2 eV. Each energy had a search for lower electronic states. rev-vdW-DF2's also tested for a magnet, and the other methods have spin only where it found one. Wavenumbers are with the slab held still, so by the reduced mass the stretch of a bond to one of its atoms is too low, by up to about half where that atom is much the lighter. Reactants and products are each at their lowest found, and apart, from runs that aren't among those timed here. Atoms count as bonded within 1.22 times the sum of their covalent radii plus 0.1 Å, and hollows of different stacking aren't told apart.", "search": "The learned potential PET-MAD began 18 scans and 40 guesses with the bonds half made, and refined the lowest, which it also tried at 24 other places. Another learned potential climbed from 32 copies of the lowest tops. DFT tried 2 of the lowest paths, and a lower one may exist. Moves between sites and conformers are taken to be faster than the step. One calculator jumped between all these structures, which is the likely cause of any warning on its trajectory's energy.", "known_errors": ["Against 15 barriers of small molecules on Ru, Rh, Ir and NiAl, derived from measurements (three are those of functionals that match molecular beams, one of them RPBE), the mean absolute error was 0.41 eV (46% of the mean size) in rev-vdW-DF2, 0.50 (55%) in r²SCAN+rVV10, 0.35 (39%) in optB88-vdW and 0.16 (18%) in RPBE. On average rev-vdW-DF2 put the 7 from the gas 0.56 eV (77%) too low, the 5 splittings on the surface 0.29 eV (31%) too low and the 3 recombinations 0.28 eV (22%) too high. In rev-vdW-DF2, 29 differences between them of over 0.2 eV (0.87 on average) were 58% off, and 86% had the right sign. So rev-vdW-DF2 missed our pass mark (0.2 eV and 25%, with differences under 50% off and 85% right in sign). RPBE met it. Trends between faces are barely tested. No measured case had a halogen, a precursor or a large ligand, or was on Mo or a silicide.", "A random 162 steps were searched again on PET-MAD alone, about three times as hard and from another seed. In rev-vdW-DF2 its top was over 0.1 eV lower (about 14% of a typical barrier) in 24, and that much higher in 11. Only 10 of the lower ones were converged saddles that lead to the products, and those were at most 0.5 eV lower.", "As a test of the program alone, VASP made r²SCAN+rVV10 single points on the same structures for 1099 steps of smaller fragments without spin. Its barriers differed from our DFT code's by a mean 0.004 eV (0.6% of their mean size), and by at most 0.03."], "outcome": "The top is a saddle that was converged on DFT's forces, with a negative curvature along its mode. DFT relaxations from its two sides gave the structures before and after it. Those could stop at 0.05 eV/Å, so either may be a shelf and no true minimum.", "top_above_the_reactants_eV": {"rev-vdW-DF2": 0.78, "r²SCAN+rVV10": 0.89, "optB88-vdW": 0.93, "RPBE": 1.13, "range": "0.35 eV, 38% of their mean size (0.15 eV without RPBE)"}, "reaction_energy_eV": {"rev-vdW-DF2": -0.19, "r²SCAN+rVV10": -0.35, "optB88-vdW": -0.18, "RPBE": -0.2, "range": "0.17 eV, 74% of their mean size (0.17 eV without RPBE)", "signs": "agree"}, "rates": {"about": "By transition-state theory, at kT/h over the highest in free energy of the top and the two sides, with no tunnelling, diffusion or count of equivalent paths. Where two fragments meet, a constant is per site, and is to be multiplied by both coverages. The adsorbate's atoms vibrate harmonically on a rigid slab, with imaginary modes and those under 50 cm⁻¹ raised to that, which understates the entropy of what is loosely bound.", "°C": [200, 300, 400], "forward": {"rev-vdW-DF2_zero_point_change_to_the_top_eV": -0.16, "rev-vdW-DF2_prefactor_over_the_top_at_300_°C_per_s": "1.6e+12", "log10_rate_constant_per_s": {"rev-vdW-DF2": [5.6, 6.8, 7.6], "r²SCAN+rVV10": [4.4, 5.8, 6.8], "optB88-vdW": [4.0, 5.4, 6.5], "RPBE": [1.8, 3.7, 5.0], "range": [3.8, 3.1, 2.6], "range_without_RPBE": [1.6, 1.4, 1.1]}}, "backward": {"rev-vdW-DF2_zero_point_change_to_the_top_eV": -0.04, "rev-vdW-DF2_prefactor_over_the_top_at_300_°C_per_s": "1.1e+12", "log10_rate_constant_per_s": {"rev-vdW-DF2": [2.1, 3.9, 5.1], "r²SCAN+rVV10": [-0.7, 1.5, 3.1], "optB88-vdW": [0.6, 2.6, 4.1], "RPBE": [-1.7, 0.7, 2.4], "range": [3.8, 3.2, 2.7], "range_without_RPBE": [2.8, 2.4, 2.0]}}}, "in_rev-vdW-DF2": {"apart": {"CH3N(C)CH2CNC*": "C to 3 Co (×2); C to 2 Co", "CH3N(C)CHCNC*": "C to 3 Co (×2); C to 1 Co", "H*": "H to 3 Co"}, "along_the_path": {"before": {"eV_against_the_top_on_the_structures_mesh": -0.77, "parting_C4–H6_Å": 1.11, "bonded": "C to 3 Co (×2); N to 1 Co; C to 2 Co"}, "top": {"eV_against_the_top_on_the_structures_mesh": 0.0, "parting_C4–H6_Å": 1.56, "bonded": "C to 3 Co (×3); N to 1 Co (×2); C to 1 Co; H to 1 Co"}, "after": {"eV_against_the_top_on_the_structures_mesh": -0.53, "parting_C4–H6_Å": 2.49, "bonded": "C to 3 Co (×3); N to 1 Co (×2); C to 1 Co; H to 3 Co"}}, "at_the_top": {"bonds_to_the_slab_Å": {"C1–Co(s)": [1.85, 1.91, 1.95], "N2–Co(s)": [2.12], "C3–Co(s)": [1.9, 2.07, 2.17], "C4–Co(s)": [2.16], "H6–Co(s)": [1.57], "N7–Co(s)": [2.3], "C8–Co(s)": [1.83, 1.85, 1.93]}, "own_bonds_Å": {"C1–N2": 1.33, "N2–C3": 1.4, "C3–C4": 1.47, "C4–N7": 1.45, "N7–C8": 1.38, "N7–C9": 1.46}, "bader_charge_e": -1.37, "bader_charges_e": {"C1": 0.04, "N2": -1.04, "C3": 0.09, "C4": 0.23, "N7": -1.07, "C8": -0.07, "C9": 0.33}, "work_function_eV": {"clean": 5.21, "with_it": 4.24}, "d_band_centre_of_the_bonded_atoms_when_clean_eV": -1.39, "moment_of_the_cell_μB": {"clean": 106.89, "with_it": 102.0}, "largest_move_of_a_slab_atom_Å": 0.17, "wavenumbers_cm-1": "963i 106 150 163 189 230 268 305 347 350 433 449 477 486 520 561 637 659 880 942 1008 1026 1092 1112 1170 1186 1242 1327 1402 1423 1445 1701 2931 2999 3017 3045", "structure_Å": "C1 0.00 0.00 1.22; N2 -0.76 -0.77 2.00; C3 -0.95 -2.06 1.47; C4 -1.73 -3.09 2.17; H5 -2.19 -2.86 3.13; H6 -3.07 -3.50 1.47; N7 -0.95 -4.32 2.14; C8 0.05 -4.28 1.19; C9 -1.07 -5.30 3.21; H10 -2.11 -5.64 3.30; H11 -0.74 -4.86 4.17; H12 -0.43 -6.16 2.96; Co(s) -1.30 -0.70 -0.05; Co(s) 0.02 1.47 0.10; Co(s) 1.31 -0.70 0.02; Co(s) 0.07 -2.82 0.06; Co(s) -2.50 -2.85 0.17; Co(s) -1.25 -5.04 -0.02; Co(s) 1.30 -5.03 0.09"}}, "doubts": ["Some of these results are doubtful; see the notes after them."], "notes_on_the_results": {"doubts": ["CH3N(C)CH2CNC* changes the cell's moment by -4.5 μB in rev-vdW-DF2, but by -2.3 in r²SCAN+rVV10, so their magnetic states may differ.", "The top changes the cell's moment by -4.9 μB in rev-vdW-DF2, but by -2.6 in r²SCAN+rVV10, so their magnetic states may differ."]}, "run_times": ["a search for a fragment's poses with the learned potential PET-MAD (76 atoms): 828 s on 16 vCPUs (Intel Xeon).", "a search for a step's saddles with the learned potential PET-MAD (76 atoms): 1,317 s on 16 vCPUs (Intel Xeon).", "rev-vdW-DF2 search for a saddle and its ends in our DFT code, with the learned potential PET-MAD choosing the steps (76 atoms): 1,021 s on 16 vCPUs (AMD EPYC).", "rev-vdW-DF2 relaxation of a slab in our DFT code (64 atoms): 82 s on 16 vCPUs (Intel Xeon).", "rev-vdW-DF2 single point on a slab in our DFT code, with a search for lower electronic states, 3 runs (64 to 76 atoms): 138 to 294 s each on 16 vCPUs (AMD EPYC, Intel Xeon).", "r²SCAN+rVV10 single point on a slab in our DFT code, with a search for lower electronic states, 2 runs (64 to 76 atoms): 241 to 367 s each on 16 vCPUs (AMD EPYC).", "optB88-vdW single point on a slab in our DFT code, with a search for lower electronic states, 2 runs (64 to 76 atoms): 277 to 329 s each on 16 vCPUs (Intel Xeon).", "RPBE single point on a slab in our DFT code, with a search for lower electronic states, 2 runs (64 to 76 atoms): 124 to 128 s each on 16 vCPUs (AMD EPYC).", "searches for saddles and their ends with a learned potential, and not DFT (76 atoms): 25 s on one shared H100.", "rev-vdW-DF2 force constants of an adsorbate by finite differences in our DFT code, 2 runs (76 atoms): 845 to 1,585 s each on 16 vCPUs (AMD EPYC, Intel Xeon)."]}